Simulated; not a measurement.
{"formula": "ZrNiGa2", "space_group": "I4mm", "property": "relaxed structure and formation energy", "method": {"name": "r²SCAN", "program": "dft", "known_error": "On alloys and other crystals with few anions or none in our tests, it missed measured formation enthalpies by 0.05 eV per atom and volumes by 1.5% on average. Its competing phases and elements may have used any of our builds. Put on one zero, their energies agreed within 0.13 meV per atom in nine of ten, but about one magnetic run in fifty ended in another state."}, "notes": ["A learned potential took the relaxation's first steps, and DFT finished it. No distortion of lower symmetry was looked for, except any that an order of spins or orbitals brings, so the crystal may be unstable against one.", "The hull is built from a list of measured and predicted phases of these elements, in the same method. Most of those were relaxed by a learned potential and then loosely by DFT, which in a few left the potential's cell as it was.", "In our tests the cohesive energies of 22 transition metals missed by 0.4 eV per atom on average, and a compound carries its elements' errors in proportion.", "The states at the Fermi level are averaged over about 0.1 eV.", "A label such as Zr1 counts that element's sites, in the structure's order.", "The formation energy is relative to ω-Zr (lower in r²SCAN than its usual form), ferromagnetic fcc Ni and α-Ga.", "A real form can lie above another if it is made at high pressure or temperature. DFT can also misrank two forms, as r²SCAN puts rutile above anatase, and hcp Co above bcc."], "structure": {"cell": {"a": 12.297, "c": 8.072}, "sites": [["Zr", "2a", 0, 0, 0], ["Zr", "2a", 0, 0, 0.438], ["Zr", "8c", 0.2033, 0.2033, 0.569], ["Zr", "8d", 0.2864, 0, 0.0604], ["Ni", "4b", 0, 0.5, 0.3314], ["Ni", "8c", 0.1626, 0.1626, 0.9039], ["Ni", "8d", 0.2175, 0, 0.4162], ["Ga", "8c", 0.1343, 0.1343, 0.2215], ["Ga", "8d", 0.1586, 0, 0.728], ["Ga", "8d", 0.3824, 0, 0.5799], ["Ga", "16e", 0.1407, 0.3522, 0.3171]], "relaxed_in": "r²SCAN", "before_relaxation": {"source": "a calculated one from the Materials Project", "space_group": "I4mm", "cell": {"a": 12.291, "c": 8.071}, "sites": [["Zr", "2a", 0, 0, 0], ["Zr", "2a", 0, 0, 0.4414], ["Zr", "8c", 0.2034, 0.2034, 0.5704], ["Zr", "8d", 0.2864, 0, 0.0618], ["Ni", "4b", 0, 0.5, 0.3332], ["Ni", "8c", 0.1625, 0.1625, 0.9054], ["Ni", "8d", 0.2175, 0, 0.4178], ["Ga", "8c", 0.1338, 0.1338, 0.2231], ["Ga", "8d", 0.1591, 0, 0.7295], ["Ga", "8d", 0.3824, 0, 0.5814], ["Ga", "16e", 0.1407, 0.3522, 0.3185]]}}, "values": {"formation_energy_eV_per_atom": -0.629, "energy_above_hull_meV_per_atom": 13, "cohesive_energy_eV_per_atom": 4.63, "band_gap_eV": 0.0, "states_at_fermi_level_per_eV_per_atom": 0.37, "unenhanced_sommerfeld_coefficient_mJ_per_K2_per_mol_of_atoms": 0.87, "density_g_per_cm3": 7.87, "volume_Å3_per_atom": 15.26, "magnetic_order": "none", "dimensions_of_bonding": 3, "is_polar": true, "nearest_neighbours_Å": {"Ni–Ga": 2.42, "Zr–Ni": 2.68}, "neighbours": {"Zr1": "4 Ni at 2.93 Å, 8 Ga at 2.94 Å and 5 Zr (1 at 3.54 and 4 at 3.55 Å)", "Zr2": "4 Ni at 2.68 Å, 8 Ga (4 at 2.92 and 4 at 3.05 Å) and 1 Zr at 3.54 Å", "Zr3": "4 Ni (1 at 2.69 and 3 at 2.79 Å), 10 Ga at 2.84 to 3.33 Å and 3 Zr (2 at 3.65 and 1 at 3.69 Å)", "Zr4": "5 Ni at 2.81 to 3.42 Å, 9 Ga at 2.81 to 3.11 Å and 3 Zr (1 at 3.55 and 2 at 3.65 Å)", "Ni1": "8 Ga (2 at 2.47, 2 at 2.49 and 4 at 2.51 Å) and 2 Zr at 3.21 Å", "Ni2": "5 Ga (2 at 2.45, 2 at 2.52 and 1 at 2.61 Å) and 5 Zr at 2.69 to 2.93 Å", "Ni3": "6 Ga at 2.42 to 2.62 Å and 4 Zr (1 at 2.68, 2 at 2.79 and 1 at 2.99 Å)", "Ga1": "3 Ni (2 at 2.50 and 1 at 2.61 Å), 2 Ga at 2.79 Å and 6 Zr at 2.81 to 3.08 Å", "Ga2": "3 Ni (2 at 2.45 and 1 at 2.62 Å), 5 Ga (2 at 2.76, 1 at 3.00 and 2 at 3.15 Å) and 5 Zr at 2.86 to 3.11 Å", "Ga3": "3 Ni (1 at 2.42, 1 at 2.47 and 1 at 2.49 Å), 6 Ga at 2.66 to 3.00 Å and 2 Zr at 3.00 Å", "Ga4": "3 Ni (1 at 2.51, 1 at 2.52 and 1 at 2.53 Å), 4 Ga (3 at 2.66 to 2.79 and 1 at 3.15 Å) and 4 Zr (2 at 2.82, 1 at 2.84 and 1 at 2.86 Å)"}, "shortest_distances_of_other_pairs_Å": {"Ni–Ni": 3.54}, "lowest_mixture_of_other_formulas": [{"formula": "ZrNiGa", "space_group": "P-62m", "share_of_atoms": 0.45, "formation_energy_eV_per_atom": -0.691, "structure_is_from": "the Materials Project"}, {"formula": "ZrGa2", "space_group": "Imma", "share_of_atoms": 0.3, "formation_energy_eV_per_atom": -0.642, "structure_is_from": "our own calculations"}, {"formula": "Ni2Ga3", "space_group": "P-3m1", "share_of_atoms": 0.25, "formation_energy_eV_per_atom": -0.426, "structure_is_from": "the Materials Project"}], "energy_above_that_mixture_meV_per_atom": -19}, "notes_on_the_results": {"notes": ["The crystal lies 13 meV per atom above another structure of this formula, one from Alexandria in space group Cmcm. That structure has a formation energy of −0.641 eV per atom and 15.3 Å³ per atom, and is listed with 8 atoms in its primitive cell. On its own mesh of k-points, that structure's gap is zero in r²SCAN.", "The ZrGa₂ in the mixture lies 26 meV per atom below a measured form, which is in space group Cmmm (COD 1522709).", "The relaxed crystal is itself among the listed phases, one from the Materials Project, and the Materials Project or the COD lists a sample in its space group.", "No lower state came from starting with parallel spins."]}, "run_times": {"relaxation_and_ground_state": ["The learned potential PET-OMat, first guess at the structure, which DFT may not use (40 atoms): 11 s on 4 vCPUs (Intel Xeon).", "r²SCAN single point, 4 runs (40 atoms): from 29 s (3×3×3 k-mesh, spin-polarised) to 56 s (160 k-points) on 16 vCPUs (AMD EPYC), summing to 2.5 min.", "r²SCAN single point (40 atoms, 48 k-points, light settings): 42 s on 4 vCPUs (AMD EPYC).", "r²SCAN relaxation (40 atoms, 81 k-points, 7 steps): 60 s on 16 vCPUs (AMD EPYC).", "r²SCAN single point with band energies (40 atoms, 96 k-points, bands at 50 k-points): 69 s on 16 vCPUs (AMD EPYC).", "Together these used 79 vCPU-minutes."]}}